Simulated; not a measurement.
{"material": "amorphous Sr₀.₇Ge₀.₃O₁.₃ on Si", "family": "amorphous insulators on silicon, germanium and other cubic channels", "design": {"channel": "Si", "host": "Sr", "guest": "Ge", "share": 0.3, "nitrogen": 0}, "what": "one periodic stack of amorphous Sr₀.₇Ge₀.₃O₁.₃ and Si(001), with two interfaces", "formula": "Sr35Ge15O81Si88", "method": "A stack is periodic, with two abrupt interfaces on Si(001), and has no native oxide, interlayer, hydrogen or fixed charge. The insulator has just enough extra anions to take the electrons of the faces' cut bonds. The insulator was melted and quenched between the faces by the learned potential PET-MAD, with every mass set to 25 u, under restraints that keep the channel whole, its back bonds free of anions, the anions apart and the film unpolarised. Then r²SCAN relaxed it for up to about eight steps at one k-point, with the channel's inner planes held, and lined up the two sides by the potentials at their atoms. The insulator's edges are medians over 6 cells of the glass alone, which PET-MAD quenched and r²SCAN relaxed. They are from PBE0 with 1/ε∞ of exact exchange, in one snapshot of PET-MAD's zero-point and 300 K vibrations. The channel's edges are HSE06's at r²SCAN's lattice, with the valence edge raised as spin–orbit coupling raises r²SCAN's. The code is our DFT code, but for the channel's lattice and spin–orbit shift and the glass's ε∞, which are VASP's.", "check_against_measurements": {"summary": "This method failed its check, against internal photoemission from one group on 12 channels and photoemission from seven groups on silicon. Between channels, a change in the insulator's conduction edge over the channel's valence edge was 0.68 eV off (root mean square), where 0.5 was allowed and predicting no change gives 0.70. A change of insulator was 0.69 eV off for electrons, against 0.64, and 0.87 for holes, against 0.92. Without silica, both were about twice as far off as predicting no change. Against internal photoemission, the conduction edges of insulators other than silica lay 0.5 eV too low on silicon, on average, and 0.5 eV too high on germanium. Barriers for holes were 0.7 eV too high on average, and Al₂O₃'s and HfO₂'s on silicon 0.9 to 2.3 eV too high. Nine of the alloy channels weren't compared, SiGe among them. The channel's gap, which the barrier for electrons subtracts, is unchecked, as are the density, the permittivity and the bonds.", "properties": {}}, "caveats": ["The potential feels no long-range field, and it sets where the ions near the interface end up, and so the interface's dipole. Melting eight pairs again in r²SCAN moved their mean barriers by up to 0.7 eV, and the standard errors leave that out.", "A stack has a gap if r²SCAN gives it over 0.3 eV at its one k-point. The others are averaged in, and the mean is unsound if they are the majority.", "By our own rule, a cell is partly crystallised if its cations' strongest Bragg peak is over half a perfect crystal's. Glassy ones have 0.15 to 0.4 of it, and some lie between.", "The hybrid's gaps of these glasses can miss those of real films by about 2 eV either way. Silica's is 9.9 eV against a measured 8.9 (Afanas'ev and Stesmans, 2000)."], "this_stack": {"electron_barrier_ev": 0.5, "hole_barrier_ev": 3.541, "r2scan_gap_at_one_k_point_ev": 0.54}, "mean_of_all_stacks": {"electron_barrier_ev": 0.93, "hole_barrier_ev": 3.112, "percent_with_a_gap": 80.0}, "partly_crystallised": false, "strongest_bragg_peak_of_the_cations": 0.259, "mean_atom_of_the_channel_faces": {"bonds_to_insulator_anions": 2.125, "bonds_to_insulator_cations": 0.0, "bonds_along_the_face": 0.0, "share_with_under_four_bonds": 0.0}, "largest_force_left_ev_angstrom": 0.219, "quench_ps": 13.8, "structure_from_learned_potential": {"lattice_angstrom": [[10.88, 0.0, 0.0], [0.0, 10.88, 0.0], [0.0, 0.0, 34.852]], "sites_fractional": [["Si", 0.9944, 0.987, 0.3935], ["Si", 0.2213, 0.2094, 0.3859], ["Si", 0.0231, 0.52, 0.3933], ["Si", 0.2313, 0.7285, 0.3946], ["Si", 0.5148, 0.0146, 0.3864], ["Si", 0.7309, 0.2265, 0.3875], ["Si", 0.5287, 0.533, 0.3848], ["Si", 0.7689, 0.7661, 0.396], ["Si", 0.1279, 0.3762, 0.3529], ["Si", 0.3739, 0.1199, 0.3485], ["Si", 0.124, 0.8691, 0.354], ["Si", 0.3716, 0.6298, 0.3513], ["Si", 0.6282, 0.3767, 0.3501], ["Si", 0.8765, 0.117, 0.3516], ["Si", 0.6328, 0.8714, 0.3524], ["Si", 0.8799, 0.6295, 0.3545], ["Si", 0.9985, 0.2513, 0.3134], ["Si", 0.2463, 0.9927, 0.3123], ["Si", 0.0011, 0.7494, 0.313], ["Si", 0.2504, 0.5, 0.3127], ["Si", 0.4995, 0.2515, 0.3118], ["Si", 0.7494, 0.9988, 0.312], ["Si", 0.5008, 0.7529, 0.3128], ["Si", 0.7564, 0.5034, 0.3131], ["Si", 0.125, 0.125, 0.2731], ["Si", 0.375, 0.375, 0.2731], ["Si", 0.125, 0.625, 0.2731], ["Si", 0.375, 0.875, 0.2731], ["Si", 0.625, 0.125, 0.2731], ["Si", 0.875, 0.375, 0.2731], ["Si", 0.625, 0.625, 0.2731], ["Si", 0.875, 0.875, 0.2731], ["Si", 0.0, 0.0, 0.2341], ["Si", 0.25, 0.25, 0.2341], ["Si", 0.0, 0.5, 0.2341], ["Si", 0.25, 0.75, 0.2341], ["Si", 0.5, 0.0, 0.2341], ["Si", 0.75, 0.25, 0.2341], ["Si", 0.5, 0.5, 0.2341], ["Si", 0.75, 0.75, 0.2341], ["Si", 0.125, 0.375, 0.1951], ["Si", 0.375, 0.125, 0.1951], ["Si", 0.125, 0.875, 0.1951], ["Si", 0.375, 0.625, 0.1951], ["Si", 0.625, 0.375, 0.1951], ["Si", 0.875, 0.125, 0.1951], ["Si", 0.625, 0.875, 0.1951], ["Si", 0.875, 0.625, 0.1951], ["Si", 0.0, 0.25, 0.1561], ["Si", 0.25, 0.0, 0.1561], ["Si", 0.0, 0.75, 0.1561], ["Si", 0.25, 0.5, 0.1561], ["Si", 0.5, 0.25, 0.1561], ["Si", 0.75, 0.0, 0.1561], ["Si", 0.5, 0.75, 0.1561], ["Si", 0.75, 0.5, 0.1561], ["Si", 0.125, 0.125, 0.1171], ["Si", 0.375, 0.375, 0.1171], ["Si", 0.125, 0.625, 0.1171], ["Si", 0.375, 0.875, 0.1171], ["Si", 0.625, 0.125, 0.1171], ["Si", 0.875, 0.375, 0.1171], ["Si", 0.625, 0.625, 0.1171], ["Si", 0.875, 0.875, 0.1171], ["Si", 0.9992, 0.0017, 0.0767], ["Si", 0.2544, 0.2426, 0.0775], ["Si", 0.003, 0.4991, 0.0788], ["Si", 0.2484, 0.7475, 0.0775], ["Si", 0.5007, 0.9993, 0.0766], ["Si", 0.746, 0.2508, 0.0771], ["Si", 0.5004, 0.5014, 0.0767], ["Si", 0.7464, 0.7498, 0.0781], ["Si", 0.1241, 0.3667, 0.0409], ["Si", 0.3773, 0.1193, 0.0352], ["Si", 0.1258, 0.8731, 0.0381], ["Si", 0.3675, 0.6191, 0.0371], ["Si", 0.6244, 0.3763, 0.0364], ["Si", 0.8644, 0.1221, 0.0373], ["Si", 0.6153, 0.8648, 0.037], ["Si", 0.8751, 0.624, 0.0412], ["Si", 0.9774, 0.2684, 0.0016], ["Si", 0.2647, 0.9743, 0.996], ["Si", 0.9792, 0.7627, 0.0012], ["Si", 0.263, 0.4663, 0.9996], ["Si", 0.4867, 0.2653, 0.996], ["Si", 0.7573, 0.9706, 0.9985], ["Si", 0.4678, 0.7603, 0.9964], ["Si", 0.7748, 0.4859, 0.0001], ["O", 0.5304, 0.5877, 0.5785], ["Ge", 0.7892, 0.2086, 0.788], ["Sr", 0.0082, 0.2399, 0.4454], ["O", 0.4438, 0.9579, 0.731], ["O", 0.9854, 0.373, 0.6941], ["Sr", 0.7854, 0.6367, 0.5574], ["O", 0.5605, 0.0954, 0.5638], ["Sr", 0.0448, 0.7112, 0.7646], ["O", 0.7486, 0.7425, 0.4436], ["O", 0.0802, 0.8289, 0.8331], ["O", 0.5231, 0.8937, 0.5104], ["O", 0.697, 0.3406, 0.7806], ["O", 0.4225, 0.7858, 0.8287], ["O", 0.6878, 0.9592, 0.6642], ["O", 0.3493, 0.1988, 0.6306], ["O", 0.8472, 0.8397, 0.7696], ["Sr", 0.2374, 0.2382, 0.9315], ["Sr", 0.2151, 0.7226, 0.6682], ["O", 0.5703, 0.2665, 0.8624], ["Ge", 0.9193, 0.2495, 0.8718], ["O", 0.7167, 0.0744, 0.802], ["Sr", 0.9715, 0.3586, 0.6208], ["Sr", 0.2434, 0.0021, 0.4682], ["O", 0.9089, 0.2655, 0.8193], ["O", 0.2041, 0.8379, 0.5202], ["O", 0.1511, 0.5737, 0.7202], ["O", 0.7759, 0.2608, 0.4311], ["Ge", 0.17, 0.2612, 0.5301], ["O", 0.8316, 0.376, 0.8877], ["Ge", 0.4716, 0.2041, 0.5369], ["O", 0.1998, 0.051, 0.7572], ["O", 0.8444, 0.1779, 0.741], ["O", 0.1977, 0.4024, 0.507], ["O", 0.6451, 0.8662, 0.87], ["Sr", 0.1698, 0.4192, 0.8375], ["Ge", 0.6311, 0.9507, 0.5435], ["O", 0.7647, 0.9885, 0.5184], ["O", 0.6586, 0.848, 0.5813], ["Sr", 0.9821, 0.0147, 0.9413], ["O", 0.0255, 0.0022, 0.4405], ["O", 0.2089, 0.6972, 0.5857], ["O", 0.1017, 0.1209, 0.3857], ["Sr", 0.4408, 0.7257, 0.7576], ["O", 0.7461, 0.5408, 0.9582], ["O", 0.6345, 0.6362, 0.3927], ["O", 0.885, 0.3842, 0.9903], ["Sr", 0.7403, 0.4943, 0.4436], ["O", 0.0085, 0.7153, 0.9592], ["O", 0.3142, 0.1655, 0.5335], ["Sr", 0.7831, 0.4083, 0.7192], ["O", 0.3706, 0.3629, 0.9872], ["O", 0.3615, 0.1174, 0.8758], ["O", 0.6595, 0.5249, 0.5088], ["O", 0.0837, 0.1576, 0.5048], ["Sr", 0.0452, 0.1561, 0.7111], ["O", 0.8784, 0.8779, 0.4031], ["Ge", 0.3648, 0.2905, 0.6707], ["O", 0.2295, 0.3154, 0.6987], ["O", 0.4787, 0.3615, 0.5548], ["Sr", 0.8391, 0.9998, 0.6153], ["O", 0.2374, 0.8012, 0.7377], ["Sr", 0.3754, 0.3649, 0.4642], ["Sr", 0.6504, 0.7456, 0.656], ["Ge", 0.2803, 0.9537, 0.7265], ["O", 0.0734, 0.2844, 0.8815], ["O", 0.4084, 0.4391, 0.6523], ["O", 0.2461, 0.9685, 0.6757], ["Sr", 0.5987, 0.0762, 0.901], ["Sr", 0.2752, 0.473, 0.5911], ["O", 0.8767, 0.8748, 0.993], ["Sr", 0.7198, 0.7432, 0.9288], ["O", 0.5392, 0.2297, 0.9544], ["O", 0.3519, 0.387, 0.888], ["O", 0.4597, 0.5054, 0.7345], ["O", 0.5112, 0.6995, 0.9569], ["Ge", 0.1268, 0.4485, 0.6916], ["O", 0.2507, 0.2267, 0.4313], ["Ge", 0.4105, 0.2641, 0.8589], ["Sr", 0.6965, 0.9857, 0.7351], ["Sr", 0.4021, 0.7686, 0.5551], ["O", 0.6177, 0.1262, 0.3958], ["O", 0.1468, 0.609, 0.8827], ["O", 0.7254, 0.99, 0.9538], ["Sr", 0.4773, 0.0322, 0.6638], ["O", 0.203, 0.0257, 0.9577], ["Sr", 0.844, 0.9211, 0.8371], ["Ge", 0.7472, 0.7153, 0.7628], ["O", 0.142, 0.5002, 0.644], ["Ge", 0.0365, 0.6885, 0.8556], ["O", 0.8906, 0.7074, 0.8772], ["O", 0.1314, 0.6186, 0.409], ["Ge", 0.5664, 0.7448, 0.8474], ["O", 0.6455, 0.7565, 0.7266], ["O", 0.0355, 0.8987, 0.5883], ["O", 0.4951, 0.4966, 0.4288], ["Sr", 0.4809, 0.3027, 0.7641], ["O", 0.4373, 0.6865, 0.6725], ["O", 0.4751, 0.9688, 0.4289], ["Sr", 0.992, 0.511, 0.9315], ["O", 0.8043, 0.4751, 0.598], ["O", 0.8334, 0.5837, 0.7566], ["Ge", 0.5226, 0.5144, 0.5337], ["Ge", 0.486, 0.539, 0.687], ["O", 0.5752, 0.6159, 0.8779], ["O", 0.0138, 0.5764, 0.8186], ["Sr", 0.6186, 0.411, 0.9133], ["Sr", 0.3467, 0.6046, 0.9123], ["O", 0.6402, 0.5162, 0.6731], ["Sr", 0.9059, 0.8646, 0.4785], ["O", 0.3687, 0.8695, 0.985], ["O", 0.0297, 0.2204, 0.9617], ["O", 0.3402, 0.2894, 0.8141], ["Sr", 0.1634, 0.081, 0.6129], ["O", 0.3996, 0.5849, 0.509], ["O", 0.205, 0.4992, 0.9587], ["O", 0.9779, 0.1414, 0.6412], ["O", 0.5228, 0.223, 0.4906], ["O", 0.6541, 0.6889, 0.8052], ["Sr", 0.5104, 0.7467, 0.4505], ["Sr", 0.7958, 0.4999, 0.8268], ["Sr", 0.17, 0.622, 0.4848], ["Sr", 0.6175, 0.3983, 0.6147], ["O", 0.8763, 0.0987, 0.8837], ["O", 0.9668, 0.467, 0.4331], ["O", 0.1366, 0.2928, 0.5778], ["O", 0.9916, 0.7077, 0.5296], ["Sr", 0.2692, 0.9671, 0.8268], ["Ge", 0.1035, 0.7893, 0.5584], ["O", 0.2815, 0.7723, 0.4365], ["Sr", 0.6502, 0.0789, 0.463], ["O", 0.4895, 0.2333, 0.6966]]}, "structure_after_r2scan": {"lattice_angstrom": [[10.88, 0.0, 0.0], [0.0, 10.88, 0.0], [0.0, 0.0, 34.852]], "sites_fractional": [["Si", 0.9955, 0.9879, 0.3934], ["Si", 0.2243, 0.2133, 0.3845], ["Si", 0.0259, 0.5201, 0.3934], ["Si", 0.2328, 0.7282, 0.3934], ["Si", 0.5151, 0.0163, 0.3863], ["Si", 0.7299, 0.2281, 0.3879], ["Si", 0.5309, 0.5335, 0.3851], ["Si", 0.7701, 0.7697, 0.3958], ["Si", 0.1264, 0.3768, 0.3523], ["Si", 0.3753, 0.1206, 0.3479], ["Si", 0.1244, 0.869, 0.354], ["Si", 0.3732, 0.6284, 0.3513], ["Si", 0.6288, 0.3773, 0.3503], ["Si", 0.8765, 0.1194, 0.3524], ["Si", 0.6327, 0.8729, 0.3527], ["Si", 0.8813, 0.6301, 0.3553], ["Si", 0.998, 0.2507, 0.3131], ["Si", 0.2466, 0.993, 0.3121], ["Si", 0.0016, 0.749, 0.3129], ["Si", 0.2503, 0.5003, 0.3123], ["Si", 0.5011, 0.2519, 0.3116], ["Si", 0.75, 0.0003, 0.3121], ["Si", 0.5017, 0.7534, 0.3128], ["Si", 0.7572, 0.5043, 0.3132], ["Si", 0.125, 0.125, 0.2731], ["Si", 0.375, 0.375, 0.2731], ["Si", 0.125, 0.625, 0.2731], ["Si", 0.375, 0.875, 0.2731], ["Si", 0.625, 0.125, 0.2731], ["Si", 0.875, 0.375, 0.2731], ["Si", 0.625, 0.625, 0.2731], ["Si", 0.875, 0.875, 0.2731], ["Si", 0.0, 0.0, 0.2341], ["Si", 0.25, 0.25, 0.2341], ["Si", 0.0, 0.5, 0.2341], ["Si", 0.25, 0.75, 0.2341], ["Si", 0.5, 0.0, 0.2341], ["Si", 0.75, 0.25, 0.2341], ["Si", 0.5, 0.5, 0.2341], ["Si", 0.75, 0.75, 0.2341], ["Si", 0.125, 0.375, 0.1951], ["Si", 0.375, 0.125, 0.1951], ["Si", 0.125, 0.875, 0.1951], ["Si", 0.375, 0.625, 0.1951], ["Si", 0.625, 0.375, 0.1951], ["Si", 0.875, 0.125, 0.1951], ["Si", 0.625, 0.875, 0.1951], ["Si", 0.875, 0.625, 0.1951], ["Si", 0.0, 0.25, 0.1561], ["Si", 0.25, 0.0, 0.1561], ["Si", 0.0, 0.75, 0.1561], ["Si", 0.25, 0.5, 0.1561], ["Si", 0.5, 0.25, 0.1561], ["Si", 0.75, 0.0, 0.1561], ["Si", 0.5, 0.75, 0.1561], ["Si", 0.75, 0.5, 0.1561], ["Si", 0.125, 0.125, 0.1171], ["Si", 0.375, 0.375, 0.1171], ["Si", 0.125, 0.625, 0.1171], ["Si", 0.375, 0.875, 0.1171], ["Si", 0.625, 0.125, 0.1171], ["Si", 0.875, 0.375, 0.1171], ["Si", 0.625, 0.625, 0.1171], ["Si", 0.875, 0.875, 0.1171], ["Si", 0.9991, 0.0034, 0.0774], ["Si", 0.2558, 0.2405, 0.0775], ["Si", 0.0014, 0.5005, 0.0796], ["Si", 0.2475, 0.7503, 0.0778], ["Si", 0.5013, 0.9996, 0.0763], ["Si", 0.745, 0.2533, 0.0772], ["Si", 0.4992, 0.5032, 0.0772], ["Si", 0.7475, 0.7501, 0.0778], ["Si", 0.12, 0.3648, 0.0433], ["Si", 0.3821, 0.1214, 0.034], ["Si", 0.1291, 0.8816, 0.0388], ["Si", 0.3673, 0.6228, 0.0378], ["Si", 0.6262, 0.3847, 0.0368], ["Si", 0.8672, 0.1251, 0.0383], ["Si", 0.6196, 0.8682, 0.0364], ["Si", 0.8818, 0.63, 0.0412], ["Si", 0.975, 0.2735, 0.0021], ["Si", 0.2684, 0.9774, 0.9951], ["Si", 0.9898, 0.7697, 0.0016], ["Si", 0.2562, 0.467, 0.0039], ["Si", 0.4874, 0.277, 0.9971], ["Si", 0.7663, 0.9756, 0.9997], ["Si", 0.4717, 0.7614, 0.9969], ["Si", 0.7773, 0.4963, 0.0007], ["O", 0.5429, 0.6095, 0.5764], ["Ge", 0.7915, 0.2669, 0.7891], ["Sr", 0.0072, 0.2401, 0.4427], ["O", 0.4598, 0.0151, 0.7269], ["O", 0.9864, 0.4188, 0.6954], ["Sr", 0.7926, 0.6495, 0.5575], ["O", 0.5636, 0.1125, 0.5684], ["Sr", 0.0615, 0.7665, 0.7652], ["O", 0.7469, 0.748, 0.4436], ["O", 0.0905, 0.8831, 0.8341], ["O", 0.5389, 0.9115, 0.5133], ["O", 0.7063, 0.4048, 0.784], ["O", 0.4373, 0.8436, 0.8255], ["O", 0.6981, 0.024, 0.6604], ["O", 0.3484, 0.2701, 0.6324], ["O", 0.8713, 0.9088, 0.765], ["Sr", 0.2306, 0.2656, 0.9333], ["Sr", 0.2304, 0.7659, 0.6638], ["O", 0.5568, 0.3134, 0.8646], ["Ge", 0.912, 0.2982, 0.8727], ["O", 0.7131, 0.1331, 0.8005], ["Sr", 0.9713, 0.382, 0.623], ["Sr", 0.247, 0.0075, 0.4605], ["O", 0.919, 0.3019, 0.82], ["O", 0.2154, 0.8529, 0.5195], ["O", 0.1434, 0.633, 0.7143], ["O", 0.7731, 0.2635, 0.4319], ["Ge", 0.1776, 0.276, 0.5323], ["O", 0.814, 0.4202, 0.8856], ["Ge", 0.4702, 0.2186, 0.5417], ["O", 0.2126, 0.0996, 0.7519], ["O", 0.8428, 0.2417, 0.7413], ["O", 0.2234, 0.4208, 0.5146], ["O", 0.6469, 0.9237, 0.8724], ["Sr", 0.1632, 0.4768, 0.8421], ["Ge", 0.6426, 0.9726, 0.5465], ["O", 0.7735, 0.0179, 0.5215], ["O", 0.6781, 0.872, 0.5841], ["Sr", 0.9855, 0.0227, 0.9396], ["O", 0.0237, 0.0051, 0.441], ["O", 0.2187, 0.7186, 0.5857], ["O", 0.1113, 0.1159, 0.3876], ["Sr", 0.4634, 0.7914, 0.7562], ["O", 0.7528, 0.5621, 0.9595], ["O", 0.6349, 0.6396, 0.3922], ["O", 0.8817, 0.3886, 0.9897], ["Sr", 0.7453, 0.4993, 0.4421], ["O", 0.0435, 0.7241, 0.9612], ["O", 0.3146, 0.1867, 0.5506], ["Sr", 0.7884, 0.4709, 0.7211], ["O", 0.3652, 0.3687, 0.9898], ["O", 0.3259, 0.1787, 0.8713], ["O", 0.6715, 0.5329, 0.5087], ["O", 0.1095, 0.1761, 0.5013], ["Sr", 0.0456, 0.2053, 0.7141], ["O", 0.8784, 0.8814, 0.4038], ["Ge", 0.3669, 0.3535, 0.6744], ["O", 0.2338, 0.3745, 0.7031], ["O", 0.492, 0.3788, 0.5554], ["Sr", 0.8587, 0.0386, 0.6122], ["O", 0.2559, 0.851, 0.735], ["Sr", 0.3742, 0.3734, 0.4632], ["Sr", 0.6616, 0.8064, 0.655], ["Ge", 0.2971, 0.0025, 0.7222], ["O", 0.0584, 0.3475, 0.8866], ["O", 0.4091, 0.5021, 0.6557], ["O", 0.2716, 0.0097, 0.671], ["Sr", 0.6348, 0.1329, 0.9037], ["Sr", 0.275, 0.4834, 0.5894], ["O", 0.88, 0.8735, 0.989], ["Sr", 0.7177, 0.7779, 0.9293], ["O", 0.5394, 0.2572, 0.9542], ["O", 0.3449, 0.4388, 0.8934], ["O", 0.4783, 0.5695, 0.7355], ["O", 0.5135, 0.6973, 0.9568], ["Ge", 0.1246, 0.4975, 0.6902], ["O", 0.2561, 0.2357, 0.4298], ["Ge", 0.398, 0.3213, 0.8609], ["Sr", 0.7037, 0.0526, 0.732], ["Sr", 0.4096, 0.7862, 0.5544], ["O", 0.6175, 0.1273, 0.3969], ["O", 0.1363, 0.6593, 0.8849], ["O", 0.7308, 0.0083, 0.9556], ["Sr", 0.4895, 0.0967, 0.6604], ["O", 0.2068, 0.0319, 0.9567], ["Sr", 0.842, 0.9761, 0.8354], ["Ge", 0.7687, 0.7857, 0.76], ["O", 0.1419, 0.5262, 0.6412], ["Ge", 0.0358, 0.7478, 0.8575], ["O", 0.8943, 0.7859, 0.8791], ["O", 0.1351, 0.6181, 0.4093], ["Ge", 0.5782, 0.805, 0.8464], ["O", 0.6651, 0.8237, 0.7242], ["O", 0.0563, 0.9255, 0.5894], ["O", 0.5015, 0.5012, 0.4301], ["Sr", 0.4883, 0.3678, 0.7683], ["O", 0.4523, 0.7467, 0.6723], ["O", 0.4735, 0.9722, 0.4294], ["Sr", 0.9817, 0.5237, 0.9343], ["O", 0.8038, 0.4895, 0.5989], ["O", 0.8464, 0.6492, 0.7552], ["Ge", 0.5328, 0.53, 0.5325], ["Ge", 0.4989, 0.5996, 0.6874], ["O", 0.6082, 0.6665, 0.8705], ["O", 0.0084, 0.6376, 0.8202], ["Sr", 0.5904, 0.4684, 0.9161], ["Sr", 0.293, 0.6568, 0.9309], ["O", 0.6504, 0.5738, 0.672], ["Sr", 0.9004, 0.8734, 0.4778], ["O", 0.3628, 0.8611, 0.9827], ["O", 0.0284, 0.2237, 0.9621], ["O", 0.3406, 0.3698, 0.8156], ["Sr", 0.1792, 0.1161, 0.6139], ["O", 0.4123, 0.6048, 0.508], ["O", 0.1879, 0.4944, 0.9636], ["O", 0.9935, 0.1675, 0.6456], ["O", 0.4987, 0.2175, 0.4934], ["O", 0.6777, 0.7774, 0.8033], ["Sr", 0.5126, 0.7494, 0.4481], ["Sr", 0.787, 0.5683, 0.8297], ["Sr", 0.1802, 0.6383, 0.4854], ["Sr", 0.6125, 0.4366, 0.6178], ["O", 0.8703, 0.1466, 0.885], ["O", 0.9714, 0.4672, 0.4338], ["O", 0.1163, 0.3089, 0.5772], ["O", 0.9986, 0.7306, 0.5318], ["Sr", 0.2755, 0.017, 0.8256], ["Ge", 0.1146, 0.8127, 0.5583], ["O", 0.2826, 0.7758, 0.4354], ["Sr", 0.6414, 0.0874, 0.4646], ["O", 0.4953, 0.2954, 0.6982]]}, "definitions": "The barrier for holes is the channel's valence edge less the insulator's, and that for electrons is the insulator's conduction edge less the channel's. By our own rule, the glass's valence edge passes over one filled level for every 20 anions, which in oxides usually puts it 0.2 to 0.7 eV under the highest, and with nitrogen can put it further. Its conduction edge passes over up to as many empty levels that are spread over fewer than ten atoms.", "run_times": ["r²SCAN and HSE06 on the channel's crystal in our DFT code (8 atoms): 26 s on 16 vCPUs (Intel Xeon).", "melt, quench and vibrations of the glass with PET-MAD, 6 runs (106 atoms): 2,012 to 3,571 s each on 4 vCPUs (AMD EPYC).", "r²SCAN relaxation of the glass in our DFT code, 6 runs (106 atoms): 217 to 893 s each on 16 vCPUs (AMD EPYC, Intel Xeon).", "levels of the glass in our DFT code, once with HSE06 and twice with dielectric-dependent PBE0, 6 runs (106 atoms): 427 to 616 s each on 16 vCPUs (AMD EPYC, Intel Xeon).", "melt and quench of the insulator on the channel with PET-MAD, 10 runs (219 atoms): 464 to 1,565 s each on 16 vCPUs (AMD EPYC, Intel Xeon).", "r²SCAN relaxation of the stack in our DFT code, 10 runs (219 atoms): 166 to 361 s each on 16 vCPUs (AMD EPYC, Intel Xeon)."]}